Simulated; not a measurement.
{"formula": "V5S8", "space_group": "C2/m", "property": "surface energy and band edges", "of": {"face": "(0 0 1)", "termination": "half a plane of S, with half a plane of V at 0.91 Å, half a plane of S at 1.83 Å and S at 1.96 Å beneath it as cut"}, "method": {"name": "r²SCAN on a slab", "program": "dft"}, "notes": ["The cut isn't flat, but goes round some atoms.", "The cut breaks 12.8 V–S (2.30 to 2.49 Å) and 5.1 V–V (3.06 to 3.12 Å) bonds per nm², for the two new faces together.", "The slab is bare and stoichiometric. A learned potential (PET-OMat) chose its cut and starting positions, from which r²SCAN relaxed it, with its middle held.", "The remaining notes are on the crystal's structure and ground state.", "r²SCAN can choose the wrong magnetic order, or give one to a crystal that really has none."], "caution": "Some of these results are doubtful; see the notes after them.", "structure": {"cell": {"a": 11.388, "b": 6.846, "c": 8.058, "beta": 134.02}, "sites": [["V", "2a", 0, 0, 0], ["V", "4h", 0, 0.2804, 0.5], ["V", "4i", 0.2778, 0, 0.0352], ["S", "4i", 0.0141, 0, 0.3186], ["S", "4i", 0.4435, 0, 0.6577], ["S", "8j", 0.21, 0.2457, 0.1675]], "relaxed_in": "r²SCAN", "starting_structure": "a calculated one from the Materials Project", "slab": {"atoms": 78, "thickness_A": 17.4, "surface_cell": {"a": 6.6, "b": 11.82, "gamma": 88.5}}}, "values": {"surface_energy_J_per_m2": null, "ionisation_energy_eV": null, "electron_affinity_eV": null}, "ground_state": {"method": "r²SCAN", "program": "dft", "energy_above_hull_meV_per_atom": 0, "magnetic_order": "antiferromagnetic"}, "notes_on_the_results": {"notes": ["The slab, or the cell that it's set against, may not have kept the crystal's state of spins and orbitals. More than 3.5 Å below the face, neighbouring atoms move 0.6 Å against each other as the slab relaxes, so it may no longer be a piece of this crystal. So its figures are unreliable, and none is given as a value.", "The remaining notes are on the crystal's structure and ground state.", "Only estimates put some other structures of this formula higher, so one may still be lower. They rest partly on a stored DFT result in the DFT code's r²SCAN+rVV10, shifted by a fit to the scale of the DFT code's r²SCAN, and partly on a structure that a learned potential relaxed, and DFT didn't.", "In its magnetic order, a distortion strains the crystal by up to 0.9% and shifts atoms by up to 0.07 Å, which is averaged out in the structure that is given.", "Calculated moments can open a gap as narrow as this crystal's in one that is really a metal, as r²SCAN's do in TaSe₂, though a real gap may also be wider."], "on_the_method": {"known_error": "None applies, since it gives no value."}}, "run_times": {"this_property": ["The learned potential PET-OMat, first guess at the structure, which DFT may not use (26 atoms): 10 s on 4 vCPUs (Intel Xeon).", "The learned potential PET-OMat, screening and relaxations of candidate slabs, 4 runs: from 57 s (at most 96 atoms, 1 face) to 5.3 min (at most 200 atoms, 5 faces) on 16 vCPUs, summing to 12 min.", "r²SCAN relaxation in a fixed cell, 5 runs (spin-polarised, cell with vacuum): from 19 min (52 atoms, 16 k-points, 7 steps) to 4.2 h (130 atoms, 9 k-points, 6 steps) on 16 vCPUs, summing to 7.2 h.", "r²SCAN relaxation in a fixed cell (52 atoms, 8 k-points, spin-polarised, cell with vacuum, 6 steps): 37 min on 32 vCPUs (AMD EPYC).", "r²SCAN single point, 13 runs (spin-polarised): from 23 s (26 atoms, 81 k-points) to 1.9 h (130 atoms, 9 k-points, cell with vacuum) on 16 vCPUs, summing to 4.0 h.", "r²SCAN single point (130 atoms, 36 k-points, spin-polarised, cell with vacuum): 57 min on 32 vCPUs (AMD EPYC).", "r²SCAN single point with band energies, 4 runs (spin-polarised): from 23 s (26 atoms, 18 k-points, bands at 1 k-point) to 30 min (78 atoms, 25 k-points, bands at 20 k-points, cell with vacuum) on 16 vCPUs, summing to 58 min.", "r²SCAN single point with band energies (130 atoms, 9 k-points, bands at 14 k-points, spin-polarised, cell with vacuum): 20 min on 32 vCPUs (AMD EPYC).", "HSE06 single point with band energies (26 atoms, 18 k-points, bands at 3 k-points, spin-polarised): 13 min on 16 vCPUs (Intel Xeon).", "HSE06 single point (52 atoms, 9 k-points, spin-polarised, cell with vacuum): 2.9 h on 16 vCPUs (AMD EPYC).", "r²SCAN relaxation in a fixed cell, with its SCF unconverged (52 atoms, 8 k-points, spin-polarised, cell with vacuum): 13 min on 16 vCPUs (AMD EPYC).", "HSE06 single point, with its SCF unconverged (78 atoms, 4 k-points, spin-polarised, cell with vacuum): 13 min on 32 vCPUs (AMD EPYC).", "HSE06 single point, unfinished (78 atoms, 4 k-points, spin-polarised, cell with vacuum): 10 h on 32 vCPUs (AMD EPYC).", "Together these used 638 vCPU-hours.", "These runs were for 3 cuts of its faces together."]}}